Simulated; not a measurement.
{"formula": "Li2GeO3", "space_group": "Cmc2_1", "property": "the electronic and static permittivities, Born charges and optical vibrations at Γ", "method": {"name": "the dielectric response, starting from the crystal as relaxed in r²SCAN0", "program": "our DFT code", "run_in": "r²SCAN0", "as_run": ["Our DFT code calculated the response to a field and the vibrations at Γ by perturbation theory in r²SCAN0, for the relaxed crystal. The force constants come from a coarser k-mesh than usual, and are corrected by the change that r²SCAN shows between the two."], "by_quantity": ["birefringence: r²SCAN0, of the electrons alone, at long wavelengths; in size", "refractive index: r²SCAN0, of the electrons alone, at long wavelengths"], "in_general": "Perturbation theory gives the electronic permittivity and, except in most magnets, the Born charges. Where it can't take the ground state's functional, another stands in. Harmonic vibrations give the ions' part. Against measurements, r²SCAN's electronic permittivity was typically 5% off (HSE06's 2%), at worst 31% high or 66% low, and the top frequency 3%. Across 120 crystals, r²SCAN's static permittivity was typically 4% off below 20, and 21% above. Our DFT code gives the electrons' response and force constants. A repeat uses VASP. Our own scripts take slopes where runs give only forces or Berry phases, impose symmetry and sum rules, find the modes, and apply Gonze and Lee's formulas."}, "notes": ["Our DFT code calculated the response to a field and the vibrations at Γ by perturbation theory in r²SCAN0, for the relaxed crystal. The force constants come from a coarser k-mesh than usual, and are corrected by the change that r²SCAN shows between the two."], "structure": {"cell": {"a": 9.534, "b": 5.414, "c": 4.813}, "sites": [["Li", "8b", 0.1761, 0.1578, 0], ["Ge", "4a", 0, 0.3209, 0.4917], ["O", "4a", 0, 0.3673, 0.8613], ["O", "8b", 0.1527, 0.1815, 0.3979]], "relaxed_in": "r²SCAN0", "starting_structure": "a measured one from the Crystallography Open Database"}, "values": {"electronic_permittivity": 2.69, "static_permittivity": 6.2, "refractive_index": 1.639, "birefringence": 0.028, "lowest_optical_vibration_at_Γ_in_cm⁻¹": 161, "highest_vibration_at_Γ_without_the_longitudinal_shift_in_cm⁻¹": 846, "highest_vibration_at_Γ_with_the_longitudinal_shift_in_cm⁻¹": 941}, "notes_on_the_results": {"notes": ["Electronic permittivity ε∞, with the ions held: 2.66 along a, 2.65 along b and 2.74 along c, with a mean of 2.69. Well below the gap and above the vibrations, the mean gives a refractive index of 1.639, and the birefringence is 0.028.", "Born charges in e, as means over directions: Li +1.04, Ge +3.09 (principal values +2.83, +3.07 and +3.38), O1 −1.85 (principal values −2.73, −1.59 and −1.22), O2 −1.66 (principal values −2.01, −1.50 and −1.46). For a shift and a field along c they are +1.02, +3.38, −2.39 and −1.52.", "Static permittivity, with the ions free and the cell held: 5.59 along a, 5.76 along b and 7.12 along c, with a mean of 6.16. Of the 3.47 that the ions add to the mean, 0.62 comes from the vibration at 352 cm⁻¹ (kinetic energy 69% Li, 19% O and 12% Ge), 0.36 from that at 373 cm⁻¹ (89% Li) and 0.36 from that at 446 cm⁻¹ (74% Li and 24% O). The polar vibrations' mean frequency, weighted by what each adds and taken over inverse squares, is 425 cm⁻¹. That leaves out those under 266 cm⁻¹, which together add only 0.10.", "Optical vibrations at Γ, without the longitudinal shift, run from 161 to 846 cm⁻¹, and number 33. The lowest one's kinetic energy is 62% Ge and 32% O, and the highest one's 92% O. With the field that a long polar wave brings, the highest frequency in any direction is 941 cm⁻¹, and that vibration's kinetic energy is 75% O and 20% Ge."]}, "run_times": {"this_calculation": ["Our DFT code, r²SCAN0 DFPT Γ-point phonons with their ground state (12 atoms, 36 k-points): 6.2 min on 16 vCPUs (AMD EPYC).", "Our DFT code, r²SCAN DFPT Γ-point phonons with their ground state (12 atoms, 36 k-points): 3.5 min on 4 vCPUs (AMD EPYC).", "Our DFT code, r²SCAN DFPT Γ-point phonons with their ground state (12 atoms, 96 k-points): 3.0 min on 16 vCPUs (Intel Xeon).", "Our DFT code, r²SCAN0 single point (12 atoms, 3×3×3 k-mesh): 30 s on 16 vCPUs (Intel Xeon).", "Our DFT code, r²SCAN0 DFPT permittivity and Born charges with their ground state, 2 runs (12 atoms): 2.0 min (3×3×3 k-mesh) and 4.8 min (90 k-points) on 16 vCPUs (AMD EPYC).", "Together these used 4.6 vCPU-hours."]}}